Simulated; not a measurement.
{"what": "Modifying a surface, as before an etch: OH replaced by F, on 4H-SiC(0001), with one OH on each top Si atom", "coverage": "12 exchanges in the cell, which is 12.2 per nm², or 1 for each (1×1) cell of the unreconstructed face", "series": "The coverage changes, through 1, 3, 6, 9 and 12 in the cell.", "method": "Plane-wave PAW DFT in our DFT code, with a smooth cutoff centred on 570 eV, a Γ-centred 3×3 mesh, a dipole correction, and Gaussian smearing of 0.02 eV, extrapolated to zero. Slabs and gases were relaxed in r²SCAN+rVV10. RPBE, rev-vdW-DF2 and HSE06 are single points on the r²SCAN+rVV10 structures and lattice, and of those only rev-vdW-DF2 has dispersion. The cell keeps the untreated lattice, so a modified layer can be strained. Energies have no zero-point, thermal or spin–orbit terms, and none is a barrier. Each slab's energy had a search for lower electronic states, spin-polarised ones included (a lighter one in HSE06). Each gas is the lowest of a few shapes, in each functional's own lowest spin, which needn't be the measured ground state.", "starting_surface": "C₄₈H₂₄O₁₂Si₄₈, over 98.3 Å². The slab was cut from the bulk crystal, with 4 bilayers and an H-capped back. The lowest bilayer and its H are held. The best arrangements from annealing with the learned potential PET-MAD-S were at most 0.01 eV lower in DFT. The full, ordered layer is an idealised ending. It ends on a hexagonally stacked bilayer, which is one of this polytype's two sorts of terrace.", "search": "Basin hopping with short anneals, on the learned potentials PET-MAD-XS and PET-MAD-S (1.6), which have no spin, tried 32,689 structures, with the added atoms on the surface, in its bonds and beneath it. From the lowest, 200 more were tried on another learned potential. The lowest structures from other starting surfaces and with other added elements were also tried here, first on a learned potential. The surface's own atoms could move, but none was added or lost beyond the exchange, which fixes only the net composition. A structure didn't count if a molecule had come off (but for a hydride that hydrogen bonds hold), if two like added atoms had bonded, if one lay among the held atoms, or if it stood over 6 Å above the starting top. Nor did one in which another OH had come apart, though that can be downhill by itself. DFT calculated 8 of them and relaxed 2, with PET-MAD-S choosing the optimiser's steps. The lowest in this cell needn't be the real surface's form, nor one that it can reach.", "known_errors": "This kind's check against measurements passed for structures, and missed for energies and levels. In r²SCAN+rVV10, 25 bond lengths of adatoms on metals, Si and Ge were off by a mean 1.3% (0.03 Å), and the commonest site was right in all 30 layers, though for I on Ni(100) the lowest structure was a rebuilt one, and not the measured overlayer. It overbound H, O, Cl and I on metals by a mean 12% of the bond to the free atom (0.41 eV in 14 cases, against a mark of 8%), and by 28% in the four with a halogen. On those 14, rev-vdW-DF2 erred by 12% and RPBE by 5%. They take the lowest calculated coverage, which can be below the measured one. In r²SCAN+rVV10, eight changes of a work function, ionisation energy or electron affinity were off by a mean 38% (0.51 eV, against a mark of 25%), and 11 of 12 measured signs were right. The largest error was 87% (2.6 eV), for O on diamond, where the search found a rebuilt layer that the real surface needn't have. No binding energy was checked on a semiconductor. Against nine measured enthalpies of reactions among main-group gases, the bare electronic energies were off by a mean 2% (0.16 eV) in r²SCAN+rVV10, 8% in RPBE, 5% in rev-vdW-DF2 and 2% in HSE06. Against four of tungsten's fluorides, which also lack spin–orbit coupling, r²SCAN+rVV10 overbound by a mean 7% (0.9 eV). Removal energies haven't been checked against measurements, and aren't etch rates. They can jump by several eV between coverages, with how well the hole heals. Of about 1,600 whose remaining atoms another calculation also reached, a fifth were over 10% lower with the rest in its lowest known form. RPBE's removal energies can be far below the others'. In one test each on Si, TiN and HfO₂, relaxing the slabs in RPBE at its own volume raised them by 1, 5 and 19% (up to 0.65 eV), which closed under a fifth of that difference. A second search, twice as hard and from another seed, ended over 0.05 eV a cell above or below the first in 3 of 78 plain overlayers, and in 33 of 76 rebuilt layers. Those 33 differed by a median 3% of the mean reaction energy (0.04 eV), and four by over 10%. On the same structures and one k-point, VASP differed from our DFT code by a mean 0.7% in both 173 reaction energies (0.01 eV) and 100 removal energies (0.03 eV). Lower structures can still have been missed. A rebuilt layer's shift of levels depends on the structure that its search ended in, which all the methods share. In 76 such layers a second search moved it by a mean 22% (0.24 eV) in r²SCAN+rVV10, and by up to 2 eV, with a change of sign. It moved 78 plain overlayers' shifts by a mean 4%, and seven of those by 0.05 to 0.5 eV.", "lowest_structure_in_r²SCAN+rVV10": "Back bonds broken in the cell, besides those of the atoms that were exchanged: 12. Added atoms that lie beneath a neighbour: 0. Atoms other than H, N, O, S and halogens that lie over 1.2 Å from the starting places that they best match: 12 Si (up to 1.8 Å). With so many moved, another matching of the atoms could give far fewer broken and new bonds. New bonds among the surface's own atoms: 12 C–Si. Its top plane has slid as a whole into another stacking, which counts as broken and new bonds. New bonds to the starting surface's terminal groups aren't counted, though those can take part.", "reaction_energies_eV (negative is downhill)": [{"reaction": "OH(surface) + HF(g) → F(surface) + H₂O(g)", "mean_from_the_starting_surface": {"r²SCAN+rVV10": -0.24, "RPBE": -0.35, "rev-vdW-DF2": -0.21, "HSE06": -0.26}, "methods_on_its_sign": "they agree"}, {"reaction": "OH(surface) + 1/2 F₂(g) → F(surface) + 1/2 O₂(g) + 1/2 H₂(g)", "mean_from_the_starting_surface": {"r²SCAN+rVV10": -0.57, "RPBE": -0.68, "rev-vdW-DF2": -0.5, "HSE06": -0.55}, "methods_on_its_sign": "they agree"}], "taking_off_an_atom": {"about": "The energy to take one atom of the surface into the gas, alone or with ligands from within 5 Å. PET-MAD-S ranked up to 12 unlike atoms that have enough within that reach, mostly with only their own and the nearest others, and DFT relaxed what the easiest of those left behind. That had no further search, so each value is an upper bound on its reaction's energy in this cell. A lone atom was taken from a modified site. Bonds and moves are net changes, since a like atom can drop into the hole. Only these products were tried.", "from_this_surface": [{"leaves_as": "SiF(g)", "its_unpaired_electrons_in_r²SCAN+rVV10": 1, "energy_eV": {"RPBE": 8.35, "rev-vdW-DF2": 9.26, "HSE06": 9.46}, "methods_on_the_sign": "they agree", "bonds_cut": {"C–Si": 3}, "its_ligands": "It had 1 of its 1 ligand already. For this product no atom was tried with its neighbours' ligands, which could cost less.", "atoms_tried": 1, "largest_move_of_the_rest_Å": 0.19}, {"leaves_as": "SiF₄(g)", "its_unpaired_electrons_in_r²SCAN+rVV10": 0, "energy_eV": {"RPBE": 7.59, "rev-vdW-DF2": 8.74, "HSE06": 8.75}, "methods_on_the_sign": "they agree", "bonds_cut": {"C–Si": 3, "Si–F": 3}, "its_ligands": "It had 1 of its 4 ligands, and took 3 from other atoms.", "atoms_tried": 1, "largest_move_of_the_rest_Å": 0.31}, {"leaves_as": "CF₄(g)", "its_unpaired_electrons_in_r²SCAN+rVV10": 0, "energy_eV": {"RPBE": 12.87, "rev-vdW-DF2": 14.21, "HSE06": 14.41}, "methods_on_the_sign": "they agree", "bonds_cut": {"Si–F": 4, "C–Si": 4}, "net_bonds_gained_by_the_rest": {"Si–Si": 3}, "its_ligands": "It had none of its 4 ligands, and took 4 from other atoms.", "atoms_tried": 1, "largest_move_of_the_rest_Å": 0.71}], "from_the_starting_surface": [{"leaves_as": "Si(g)", "its_unpaired_electrons_in_r²SCAN+rVV10": 2, "energy_eV": {"r²SCAN+rVV10": 11.77, "RPBE": 10.73, "rev-vdW-DF2": 11.4, "HSE06": 11.65}, "methods_on_the_sign": "they agree", "bonds_cut": {"C–Si": 3, "Si–O": 1}, "net_bonds_gained_by_the_rest": {"C–O": 1}, "atoms_tried": 1, "largest_move_of_the_rest_Å": 1.56}]}, "the_modified_layer": {"about": "All in r²SCAN+rVV10, as means over each group. For the surface's own atoms, two numbers are the values before and after the modification. Bonds are judged by distance. A back bond joins two of the starting surface's atoms, other than H and terminal groups, and counts as broken once it's 25% longer or another atom has gone into it. ICOHP (more negative for a stronger covalent bond, and not a bond energy) and the bond order ICOBI come from our DFT code's own, still provisional projection, and compare only between bonds of the same elements. Bader's charges are left out where their basins are in doubt. Löwdin's depend on the projection, and show only trends.", "added_atoms": [{"atoms": "12 F, bonded to 1 Si", "height_over_those_Å": 1.58, "Bader_charge_e": -0.86, "Löwdin_charge_e": -0.44, "F–Si": {"length_Å": 1.581, "ICOHP_eV": -9.07, "ICOBI": 0.7}}], "lowest_and_highest_added_atom_over_the_starting_top_Å": [-0.49, -0.49], "mean_distance_to_the_nearest_like_added_atom_Å": {"F": 3.07}, "the_surface's_atoms": [{"atoms": "12 Si, bonded to 1 F of the added atoms", "rise_Å": -0.01, "Bader_charge_e": [3.03, 3.04], "change_of_Löwdin_charge_e": 0.09, "back_bonds_an_atom": {"before": 3.0, "kept": 2.0, "broken": 1.0, "new": {"C": 1.0}}, "kept_back_bonds": {"to": "C", "length_Å": [1.874, 1.875], "ICOHP_eV": [-7.27, -7.28], "ICOBI": [0.809, 0.807]}}], "broken_back_bonds_in_the_cell": 12}, "levels_eV": {"about": "The edges are the highest filled and lowest empty levels on the mesh, from the vacuum over the top face. The whole slab's are often states of its untreated back, so the upper half's take only levels with a third or more of their weight above about the starting slab's middle, and can jump by 1 eV or more as a level crosses that share. They are a thin slab's, which may be surface states, and aren't the bulk's ionisation energy or electron affinity.", "edges": {"r²SCAN+rVV10": {"before": {"whole_slab": [-5.78, -2.99], "upper_half": [-6.0, -2.99]}, "after": {"whole_slab": [-8.37, -5.88], "upper_half": [-8.71, -5.88]}}, "HSE06": {"before": {"whole_slab": [-6.28, -2.91], "upper_half": [-6.44, -2.91]}, "after": {"whole_slab": [-8.96, -5.89], "upper_half": [-9.31, -5.89]}}}, "rise_of_the_vacuum_level_over_the_held_atoms'_potential": {"RPBE": 2.48, "rev-vdW-DF2": 2.48, "HSE06": 2.65}}, "other_structures": {"others_that_r²SCAN+rVV10_relaxed_to_within_0.01_to_0.2_eV_a_cell": 0, "some_with_other_sites_or_bonds (which needn't be the next lowest)": [{"r²SCAN+rVV10_energy_above_this_one_eV_a_cell": 0.25, "added_atoms": "12 F bonded to 1 Si. Broken bonds of the surface's own: 0."}]}, "structure": {"about": "Relaxed in r²SCAN+rVV10, in Cartesian Å, and without its 84 deepest atoms.", "cell": [[10.652, 0.0, 0.0], [-5.326, 9.225, 0.0], [0.0, 0.0, 31.0]], "added": ["F 8.88 3.07 12.83", "F 0.89 1.54 12.83", "F 3.55 6.15 12.83", "F 0.89 7.69 12.83", "F 6.21 1.54 12.83", "F -1.78 9.22 12.83", "F 3.55 3.07 12.83", "F -1.78 6.15 12.83", "F 3.55 9.22 12.83", "F 6.21 7.69 12.83", "F 0.89 4.61 12.83", "F 6.21 4.61 12.83"], "others": ["Si 8.88 3.07 11.25", "Si 0.89 1.54 11.25", "Si 3.55 3.07 11.25", "Si 0.89 7.69 11.25", "Si 3.55 6.15 11.25", "Si 6.21 1.54 11.25", "Si 6.21 7.69 11.25", "Si -1.78 6.15 11.25", "Si -1.78 9.22 11.25", "Si 0.89 4.61 11.25", "Si 3.55 9.22 11.25", "Si 6.21 4.61 11.25", "C -0.89 4.61 10.65", "C -3.55 9.22 10.65", "C 1.78 3.07 10.65", "C 4.44 1.54 10.65", "C 1.77 6.15 10.65", "C 4.44 4.61 10.65", "C 1.77 9.22 10.65", "C 4.44 7.69 10.65", "C 7.10 3.07 10.65", "C 9.76 1.54 10.65", "C 7.10 6.15 10.65", "C -0.89 7.69 10.65"]}, "run_times": ["r²SCAN+rVV10 relaxation of the starting surface in our DFT code, with other functionals' single points (132 atoms): 1,287 s on 16 vCPUs (Intel Xeon).", "r²SCAN+rVV10 relaxations of a gas in our DFT code, with other functionals' single points, 9 runs (1 to 5 atoms): 29 to 1,851 s each on 8 vCPUs (AMD EPYC).", "r²SCAN+rVV10 relaxations with the treatment undone, in our DFT code (132 atoms): 1,161 s on 16 vCPUs (AMD EPYC).", "r²SCAN+rVV10 relaxations of the surfaces that products leave behind, in our DFT code, with other functionals' single points, 2 runs (115 to 131 atoms): 4,160 to 4,628 s each on 16 vCPUs (AMD EPYC, Intel Xeon Platinum 8488C).", "HSE06 single points in our DFT code, from r²SCAN+rVV10's states, 2 runs (120 to 132 atoms): 1,256 to 5,653 s each on 32 vCPUs (AMD EPYC 9755, Intel Xeon).", "basin hopping on the learned potentials PET-MAD-XS and PET-MAD-S (1.6), 2 runs (120 atoms): 2,916 to 4,532 s each on 16 vCPUs (AMD EPYC).", "random changes to structures, with no calculation: 9 s on 4 vCPUs (AMD EPYC).", "relaxations with a learned potential, and not DFT, 2 runs (120 atoms): 1 to 8 s each on one shared H100.", "r²SCAN+rVV10 relaxations of a coverage's candidates in our DFT code, with other functionals' single points (120 atoms): 1,363 s on 16 vCPUs (AMD EPYC)."]}